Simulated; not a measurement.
{"formula": "Ni3Pt4Al2", "space_group": "C2/m", "property": "relaxed structure and formation energy", "method": {"name": "r²SCAN", "program": "our DFT code", "known_error": "On magnetic metals in our tests, it missed measured formation enthalpies by 0.08 eV per atom and volumes by 2% on average. Its competing phases and elements may have used any of our builds. Put on one zero, their energies agreed within 0.13 meV per atom in nine of ten, but about one magnetic run in fifty ended in another state."}, "notes": ["A learned potential took the relaxation's first steps, and DFT finished it. No distortion of lower symmetry was looked for, except any that an order of spins or orbitals brings, so the crystal may be unstable against one.", "The values with spin–orbit coupling rest on a further run, with no atom moved and the spins started along c. All the others leave it out. In our tests on six compounds, our DFT code and VASP differed by 0.01 eV per atom on average in the coupling's effect on the formation energy.", "The hull is built from a list of measured and predicted phases of these elements, in the same method. Most of those were relaxed by a learned potential and then loosely by DFT, which in a few left the potential's cell as it was.", "In our tests the cohesive energies of 22 transition metals missed by 0.4 eV per atom on average, and a compound carries its elements' errors in proportion.", "The states at the Fermi level are averaged over about 0.1 eV.", "A label such as Ni1 counts that element's sites, in the structure's order.", "The formation energy is relative to ferromagnetic fcc Ni, fcc Pt and fcc Al.", "Our list of phases has no other structure of this formula, so none was compared.", "r²SCAN can give a metal moments that are too large, or that the real one lacks, and can choose the wrong order."], "caution": "Some of these results are doubtful; see the notes after them.", "values": {"formation_energy_eV_per_atom": -0.568, "energy_above_hull_meV_per_atom": 64, "cohesive_energy_eV_per_atom": 5.44, "band_gap_eV": 0.0, "states_at_fermi_level_per_eV_per_atom": 0.68, "unenhanced_sommerfeld_coefficient_mJ_per_K2_per_mol_of_atoms": 1.6, "density_g_per_cm3": 14.01, "volume_Å3_per_atom": 13.31, "magnetic_order": "ferromagnetic", "kind_of_order_is_decided_in_this_method": false, "net_moment_μB_per_formula_unit": 1.95, "formation_energy_with_spin_orbit_eV_per_atom": -0.552, "band_gap_with_spin_orbit_eV": 0.0, "states_at_fermi_level_with_spin_orbit_per_eV_per_atom": 0.71, "dimensions_of_bonding": 3, "is_polar": false, "nearest_neighbours_Å": {"Ni–Al": 2.52, "Pt–Al": 2.59, "Ni–Pt": 2.6}, "neighbours": {"Ni1": "8 Pt (6 at 2.61 and 2 at 2.65 Å) and 4 Al at 2.77 Å [cuboctahedron]", "Ni2": "3 Al (1 at 2.52 and 2 at 2.78 Å), 3 Ni (1 at 2.54 and 2 at 2.57 Å) and 6 Pt at 2.60 to 2.74 Å [cuboctahedron]", "Pt1": "3 Al (2 at 2.59 and 1 at 2.64 Å), 6 Ni at 2.60 to 2.70 Å and 3 Pt (1 at 2.69 and 2 at 2.75 Å) [cuboctahedron]", "Pt2": "4 Ni (2 at 2.61, 1 at 2.65 and 1 at 2.74 Å), 4 Al (2 at 2.62 and 2 at 2.66 Å) and 4 Pt (2 at 2.75 and 2 at 2.76 Å) [cuboctahedron]", "Al": "5 Ni (1 at 2.52, 2 at 2.77 and 2 at 2.78 Å) and 7 Pt at 2.59 to 2.66 Å [cuboctahedron]"}, "shortest_distances_of_other_pairs_Å": {"Al–Al": 3.86}, "lowest_mixture_of_other_formulas": [{"formula": "Pt2NiAl", "space_group": "P4/mmm", "share_of_atoms": 0.889, "formation_energy_eV_per_atom": -0.711, "structure_is_from": "Alexandria"}, {"formula": "Ni", "share_of_atoms": 0.111}], "energy_above_that_mixture_meV_per_atom": 64}, "structure": {"cell": {"a": 8.071, "b": 3.86, "c": 7.916, "beta": 103.73}, "sites": [["Ni", "2a", 0, 0, 0], ["Ni", "4i", 0.3383, 0, 0.4587], ["Pt", "4i", 0.0095, 0, 0.3325], ["Pt", "4i", 0.336, 0, 0.1114], ["Al", "4i", 0.3269, 0, 0.7739]], "relaxed_in": "r²SCAN", "before_relaxation": {"source": "a calculated one from the Alexandria database", "space_group": "C2/m", "cell": {"a": 8.126, "b": 3.895, "c": 7.978, "beta": 103.54}, "sites": [["Ni", "2a", 0, 0, 0], ["Ni", "4i", 0.3396, 0, 0.4598], ["Pt", "4i", 0.0104, 0, 0.3328], ["Pt", "4i", 0.3333, 0, 0.1135], ["Al", "4i", 0.3286, 0, 0.7764]]}}, "notes_on_the_results": {"notes": ["The magnetic order is undecided, since the lowest states are too close to rank with confidence."]}, "run_times": {"relaxation_and_ground_state": ["The learned potential PET-OMat, first guess at the structure, which DFT may not use (9 atoms): 13 s on 4 vCPUs (AMD EPYC).", "Our DFT code, r²SCAN single point, 2 runs (9 atoms): 12 s (72 k-points, spin-polarised) and 12 s (384 k-points, light settings) on 4 vCPUs (AMD EPYC).", "Our DFT code, r²SCAN single point, 13 runs (spin-polarised): from 13 s (9 atoms, 384 k-points, light settings) to 96 s (36 atoms, 96 k-points, light settings) on 16 vCPUs (AMD EPYC), summing to 7.5 min.", "Our DFT code, r²SCAN relaxation, 4 runs (spin-polarised, 5 steps): from 22 s (9 atoms, 300 k-points) to 59 s (9 atoms, 768 k-points) on 16 vCPUs (AMD EPYC), summing to 2.7 min.", "Our DFT code, r²SCAN single point, 4 runs (18 atoms, 192 k-points, spin-polarised, light settings): 45 s to 6.3 min each on 16 vCPUs (AMD EPYC), summing to 9.2 min.", "Our DFT code, r²SCAN single point with band energies (9 atoms, 768 k-points, bands at 533 k-points, spin-polarised): 39 s on 16 vCPUs (AMD EPYC).", "Our DFT code, r²SCAN single point with density of states (9 atoms, 192 k-points, 1,536-point k-mesh for the density of states, spin-polarised): 18 s on 16 vCPUs (AMD EPYC).", "Our DFT code, r²SCAN+SOC single point with density of states (9 atoms, 192 k-points, 1,536-point k-mesh for the density of states): 69 s on 16 vCPUs (AMD EPYC).", "Together these used 5.8 vCPU-hours."]}}